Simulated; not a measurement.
{"molecule": "HfPhCl3", "what": "The cross section and rate for the ionisation of trichloro(phenyl)hafnium by electrons, with its polarisability, in the gas", "formula": "C6H5Cl3Hf", "ligands": {"Ph": "phenyl"}, "about": "Each species is calculated as one molecule in vacuum, in its lowest form found. Molecules are chosen to fill series, and some have never been made.", "series": ["The ions of MPhCl3, in the gas", "The ions of HfCl3X, in the gas"], "method": {"structure": "The lowest form found of the neutral, a singlet, from starts that the learned potential OrbMol-v2 proposed. It was relaxed in ωB97X-D3(BJ), in PySCF.", "cross_section": "The binary-encounter-Bethe (BEB) model of Kim and Rudd (Phys. Rev. A 50, 3954), a formula with no fitted constant, on the binding and kinetic energies of Hartree–Fock orbitals from PySCF 2.15.1. Those are in def2-TZVP. The level with the largest share (100%) of the orbital that ωB97X-D3(BJ)'s ion lacks is moved to ωB97M-V's vertical ionisation energy, as is any that lies above that, and the others keep Hartree–Fock's energies, which are often too deep. The rates depend strongly on those levels, so they're rougher than the peak. It's the total over all the ions that a collision gives, but leaves out excitation followed by autoionisation. Orbitals of like energies are listed together. Atoms beyond Ne have that basis uncontracted, and SBKJC core potentials, after Huo and Kim (Chem. Phys. Lett. 319, 576). Ionisation from those cores is left out.", "on_G₀W₀'s_levels": "The same sum, on ωB97X-D3(BJ)'s orbitals in that basis, with their binding energies from PySCF's G₀W₀ (density-fitted, by analytic continuation), and with no level moved. Each estimates a band of the photoelectron spectrum, without spin–orbit coupling, though beyond about 20 eV a real band often breaks up into satellites. Levels that DFT puts deeper than 40 eV only keep DFT's energies, and are marked so. A level's make-up is Löwdin's, in the free atoms' orbitals.", "dipole_and_polarisability": "ωB97M-V without its VV10 term, in PySCF, with all electrons in x2c-TZVPPall and diffuse functions. The polarisability is the electronic part alone, from the dipole in small static fields."}, "checks_against_measurements": ["On 1 measured peak cross section of a transition metal's compound, BEB on Hartree–Fock's levels is off by 0.30 Å² (2.0%), but that is too few to judge. BEB on G₀W₀'s levels is off by 9.7%.", "The rates, and the cross sections away from the peak, aren't checked.", "On 23 measured first photoelectron bands of transition metals' compounds (mostly closed shells), G₀W₀ is off by a mean of 0.25 eV (2.6%) and at most 0.7 eV, which passes the limit of 5% that was set beforehand. Their deeper levels aren't checked.", "On 16 measured polarisabilities (of hydrides, halides, three metallocenes and OsO4), ωB97M-V is off by a mean of 0.31 Å³ (3.6%), which passes the limit of 6% that was set beforehand, as do its trends. It had no case like this one, so this counts as unchecked."], "vertical_ionisation_energy_eV": {"ωB97M-V": 9.41, "PBE0-D3(BJ)": 9.35, "r²SCAN-D4": 9.27, "B2GP-PLYP-D3(BJ)": 9.48}, "Hartree–Fock_orbitals_[binding_eV,kinetic_eV,electrons]": [[9.6, 27.5, 4, "moved to the ionisation energy"], [11.7, 39.0, 2], [12.7, 23.5, 2], [13.0, 23.0, 4], [13.5, 22.4, 6], [13.7, 36.3, 2], [14.1, 23.0, 2], [14.2, 25.8, 4], [14.8, 25.7, 2], [15.4, 32.6, 2], [16.3, 32.2, 2], [17.2, 39.1, 2], [17.4, 34.0, 2], [19.3, 26.1, 2], [22.6, 39.0, 4], [27.8, 42.3, 4], [29.4, 15.8, 6], [31.5, 39.1, 2], [46.8, 43.0, 6], [83.4, 33.2, 2], [306.1, 435.9, 12]], "BEB_cross_section_Å²": {"10 eV": 0.196, "12 eV": 0.907, "15 eV": 3.18, "20 eV": 8.85, "30 eV": 16.7, "50 eV": 23.1, "70 eV": 24.5, "100 eV": 23.7, "200 eV": 18.7, "500 eV": 10.9, "1000 eV": 6.59}, "its_peak": {"eV": 73, "Å²": 24.5}, "BEB_rate_coefficient_for_Maxwellian_electrons_m³_per_s": {"kT = 2 eV": {"value": 5.6e-16, "with_the_methods'_highest_and_lowest_ionisation_energies": [5.4e-16, 6e-16]}, "kT = 3 eV": {"value": 4.7e-15, "with_the_methods'_highest_and_lowest_ionisation_energies": [4.6e-15, 4.8e-15]}, "kT = 5 eV": {"value": 3.1e-14, "with_the_methods'_highest_and_lowest_ionisation_energies": [3.1e-14, 3.2e-14]}, "kT = 10 eV": {"value": 1.7e-13, "with_the_methods'_highest_and_lowest_ionisation_energies": [1.7e-13, 1.7e-13]}}, "on_G₀W₀'s_levels": {"G₀W₀_levels_[binding_eV,kinetic_eV,electrons,make-up]": [[9.5, 29.7, 4, "95% C 2p"], [10.3, 39.8, 2, "65% C 2p"], [11.8, 23.8, 2, "100% Cl 3p"], [12.1, 23.5, 4, "92% Cl 3p"], [12.4, 35.3, 2, "57% C 2p, 24% H 1s"], [12.6, 23.2, 6, "82% Cl 3p"], [12.9, 24.7, 2, "90% C 2p"], [13.2, 26.0, 4, "82% Cl 3p"], [13.6, 29.6, 2, "51% Cl 3p, 28% C 2p"], [14.0, 29.6, 2, "43% C 2p, 33% Cl 3p"], [14.8, 33.1, 2, "72% C 2p, 25% H 1s"], [15.2, 39.3, 2, "93% C 2p"], [15.7, 35.1, 2, "44% C 2p, 36% H 1s"], [17.4, 26.5, 2, "62% C 2p, 26% H 1s"], [19.7, 39.7, 4, "52% C 2p, 30% C 2s"], [23.7, 43.1, 4, "60% C 2s, 28% C 2p"], [24.7, 15.8, 6, "89% Cl 3s"], [26.5, 39.7, 2, "72% C 2s"], [42.5, 43.0, 6, "97% Hf 5p", "DFT's"], [74.8, 33.6, 2, "98% Hf 5s", "DFT's"], [280.1, 435.4, 12, "99% C 1s", "DFT's"]], "BEB_cross_section_Å²": {"10 eV": 0.142, "12 eV": 0.974, "15 eV": 4.47, "20 eV": 11.1, "30 eV": 20.0, "50 eV": 26.9, "70 eV": 28.0, "100 eV": 27.0, "200 eV": 21.0, "500 eV": 12.1, "1000 eV": 7.31}, "its_peak": {"eV": 70, "Å²": 28.0}, "BEB_rate_coefficient_for_Maxwellian_electrons_m³_per_s": {"kT = 2 eV": 7e-16, "kT = 3 eV": 5.9e-15, "kT = 5 eV": 3.9e-14, "kT = 10 eV": 2e-13}, "agreement": "Its first level, at 9.53 eV, is 1% above ωB97M-V's vertical ionisation energy. Its peak is 15% above that on Hartree–Fock's levels, and its rate at kT = 3 eV is 27% above theirs."}, "in_ωB97M-V": {"dipole_moment_D": 2.15, "mean_polarisability_Å³": 22.7}, "atoms_in_ωB97X-D3(BJ)_Å": "Hf 0.000 0.000 0.000; C 2.738 -0.053 1.416; C 4.084 -0.329 1.657; C 4.828 -1.032 0.706; C 4.226 -1.459 -0.480; C 2.878 -1.183 -0.716; C 2.107 -0.475 0.228; H 2.174 0.503 2.176; H 4.556 0.005 2.586; H 5.884 -1.248 0.890; H 4.810 -2.010 -1.223; H 2.423 -1.524 -1.652; Cl -0.619 -0.714 -2.127; Cl -0.192 2.304 0.273; Cl -1.131 -1.141 1.685", "run_times": ["ωB97X-D3(BJ) relaxations of a neutral species, with its vibrations, and its single points in four functionals and with spin–orbit coupling, and its ions at that structure, its Hartree–Fock orbitals and its dipole in small fields, in PySCF (15 atoms): 1,118 s on 16 vCPUs (AMD EPYC).", "ωB97X-D3(BJ) single points of a neutral and its cation, with the neutral's Hartree–Fock orbitals and G0W0 levels, in PySCF (15 atoms): 166 s on 16 vCPUs (AMD EPYC)."]}